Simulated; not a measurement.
{"formula": "YNbO4", "space_group": "I4_1/a", "property": "point defect", "of": {"defect": "interstitial Nb"}, "method": {"name": "DD-RSH-CAM supercell at one k-point, with the atoms held where r²SCAN left them after a search in PBEsol, and corrected for its size", "program": "VASP 6.6.1, with our DFT code for the band gap and the permittivities, and pydefect 0.10.1 for the correction", "known_error": "This sort of defect wasn't checked systematically, but donors' levels deeper than 0.1 eV were 0.4 eV from measured ones on average, and anion vacancies' 0.2 eV."}, "notes": ["Charges from +5 to −1 were calculated, in a supercell of 60 atoms whose images lie 9.9 Å apart. There, at one mean-value k-point, away from Γ, VASP relaxed 19 defect structures with PBEsol, and then, with r²SCAN, the best at each charge that the defect held. A relaxation stops, often at its first step in the second functional, once it is predicted to gain under 4 meV more in the first or 8 meV in the second, and that gain is counted. One that runs out of steps may have up to 50 meV left. The size correction (after Kumagai and Oba) uses a static permittivity of 14 to 21 by axis.", "Each charge's spin was chosen in PBEsol, at a k-point that splits degenerate levels, so a higher one may be the true one. Only its likeliest places were calculated, so a lower one may have been missed. Only the nearest neighbours are listed, so longer bonds may be left out.", "The remaining notes are on the crystal's structure and ground state.", "A measured crystal that otherwise matches it is reported with a distortion to a lower symmetry, which the calculated one lacks.", "In a wide-gap oxide of Ti, V, Nb, Ta, Mo or W, the gap in r²SCAN is typically 0 to 15% below the measured edge of absorption, by our tests."], "caution": "Some of these results are doubtful; see the notes after them.", "structure": {"origin_choice": 2, "cell": {"a": 5.198, "c": 10.983}, "sites": [["Y", "4a", 0, 0.25, 0.125], ["Nb", "4b", 0, 0.25, 0.625], ["O", "16f", 0.1774, 0, 0.2853]], "relaxed_in": "r²SCAN", "starting_structure": "a calculated one from the Materials Project"}, "values": {"host_band_gap_eV": 6.63, "stable_charges": [5, 3, 2, 1, 0, -1], "transition_levels": [{"charges": "+5/+3", "above_valence_band_eV": 3.49, "below_conduction_band_eV": 3.14}, {"charges": "+3/+2", "above_valence_band_eV": 3.91, "below_conduction_band_eV": 2.73}, {"charges": "+2/+1", "above_valence_band_eV": 4.11, "below_conduction_band_eV": 2.52}, {"charges": "+1/0", "above_valence_band_eV": 5.06, "below_conduction_band_eV": 1.57}, {"charges": "0/-1", "above_valence_band_eV": 5.3, "below_conduction_band_eV": 1.33}]}, "ground_state": {"method": "r²SCAN", "program": "our DFT code", "energy_above_hull_meV_per_atom": 0, "magnetic_order": "none"}, "notes_on_the_results": {"notes": ["VASP then ran DD-RSH-CAM on seven of the defect's structures and on the perfect cell, with the atoms held. Those are the states that were stable in r²SCAN or might become so, and the hybrid hasn't tested any other charge. The valence-band top is the perfect cell's highest level, moved by r²SCAN's step from its k-point to the true top, and the gap of 6.6 eV is DD-RSH-CAM's by our DFT code. DD-RSH-CAM's share of exact exchange falls from 100% at short range to 23% at long range, which is the inverse of the crystal's electronic permittivity, and is half way between at 0.3 Å. Where a band edge is made of d levels whose shell isn't full, DD-RSH-CAM's gap can be far too wide: by 1 to 3 eV in the monoxides from MnO to NiO (Liu et al., 2020, J. Phys.: Condens. Matter 32, 015502). In our tests it is 0.7 eV too wide in TiO₂, whose shell is empty, and in LiCoO₂, whose cobalt has no moment, it is 6.5 eV where HSE06 gives 4.2.", "As the Fermi level rises through the gap, the defect's charge goes from +5 to +3, then +2, then +1, then 0, then −1. (+5/+3) lies 3.49 eV above the valence-band top and 3.14 eV below the conduction-band bottom. It takes more than one electron at once (negative U), and there the charge +4 lies 0.18 eV higher. (+3/+2) lies 3.91 eV above the valence-band top and 2.73 eV below the conduction-band bottom. (+2/+1) lies 4.11 eV above the valence-band top and 2.52 eV below the conduction-band bottom. (+1/0) lies 5.06 eV above the valence-band top and 1.57 eV below the conduction-band bottom. (0/−1) lies 5.30 eV above the valence-band top and 1.33 eV below the conduction-band bottom.", "Counting from the valence-band top, the study from r²SCAN's energies, in HSE06's gap of 5.5 eV, has (+5/+3) at 2.90 eV; (+3/+2) at 3.11 eV; (+2/+1) at 3.30 eV; (+1/0) at 4.19 eV; (0/−1) at 4.51 eV. That puts (+5/+3) 2.56 eV, (+3/+2) 2.34 eV, (+2/+1) 2.15 eV, (+1/0) 1.26 eV and (0/−1) 0.95 eV below HSE06's conduction-band bottom.", "At a charge of +3, it has 6 O at 2.02 to 2.11 Å. At a charge of +2, with one unpaired electron and 79% of the atoms' spin on two Nb, it has 6 O at 2.02 to 2.16 Å. At a charge of +1, it has 6 O at 2.04 to 2.27 Å. At a charge of +5, it has 6 O at 1.85 to 2.14 Å, and one Nb atom has moved 1.4 Å away from it. At a charge of 0, with one unpaired electron and 86% of the atoms' spin on two Nb, it has 6 O at 2.13 to 2.21 Å and 1 Nb at 2.57 Å.", "At a charge of +5, DD-RSH-CAM leaves a force of 1.0 eV/Å, net of any in the perfect cell, on an atom, so that state might gain up to some tenths of an eV by relaxing.", "Where Nb has a partly filled d or f shell, its levels are less sure, since its structures and spins are r²SCAN's, and a hybrid too can misplace such a shell. At a charge of +5 the correction for the cell's size is 3.0 eV. It takes the charge as a point, and hasn't been tested here at so high a charge, so what rests on that state is less sure than usual.", "The charge +2 is stable by only 0.10 eV, which is within this method's error, so it may not be stable at all.", "Another form of this crystal is 3 meV per atom lower, so this one may be unstable to a distortion that this supercell can't hold."]}, "run_times": {"this_property": ["Our DFT code, r²SCAN DFPT permittivity and Born charges with their ground state (12 atoms, 75 k-points, further k-points of its own for the field's response): 7 s on 16 vCPUs (AMD EPYC).", "Our DFT code, RPA@r²SCAN dielectric matrix at one q-point with its ground state (12 atoms, 9 k-points, 1,332 empty bands, 150 eV screening cutoff): 19 s on 16 vCPUs (AMD EPYC).", "Our DFT code, DD-RSH-CAM single point (12 atoms, 32 k-points): 12 s on 16 vCPUs (AMD EPYC).", "Our DFT code, DD-RSH-CAM's screened stand-in single point with band energies (12 atoms, 32 k-points, bands at 3 k-points): 31 s on 16 vCPUs (AMD EPYC).", "Our DFT code, r²SCAN single point (12 atoms, 75 k-points): 5 s on 4 vCPUs (AMD EPYC).", "Our DFT code, HSE06 single point with band energies (12 atoms, 32 k-points, bands at 3 k-points): 29 s on 16 vCPUs (AMD EPYC).", "Our DFT code, r²SCAN single point with band energies (12 atoms, 128 k-points, bands at 4 k-points): 8 s on 4 vCPUs (AMD EPYC).", "Our DFT code, r²SCAN DFPT Γ-point phonons, permittivity and Born charges with their ground state (12 atoms, 75 k-points, further k-points of its own for the field's response): 14 s on 16 vCPUs (AMD EPYC).", "pydefect, finite-size charge corrections, 29 runs: 2 to 4 s each on 4 vCPUs, summing to 70 s.", "Its runs, timed or not, include those on the perfect crystal, and the semilocal search for the defect's structures."]}}